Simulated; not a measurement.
{"formula": "BaFe2(P2O7)F2", "space_group": "Pmmn", "property": "altermagnetism and spin splitting", "method": {"name": "r²SCAN+U (U = 2.5 eV on Fe)", "program": "dft", "known_error": "Its classing of a given order agreed with a second analysis for all 137 antiferromagnets in our tests, so it is as sure as the calculated order and structure."}, "notes": ["The remaining notes are on the crystal's structure and ground state.", "In our tests on oxides, the gap in r²SCAN with a U missed measured ones by 0.5 eV on average, and was about as often too wide as too narrow.", "r²SCAN+U can choose the wrong magnetic order, or give one to a crystal that really has none."], "structure": {"origin_choice": 2, "cell": {"a": 6.889, "b": 11.847, "c": 4.596}, "sites": [["Ba", "2a", 0.25, 0.25, 0.3911], ["Fe", "4c", 0, 0, 0], ["P", "4e", 0.25, 0.6257, 0.5134], ["O", "2b", 0.25, 0.75, 0.3705], ["O", "4e", 0.25, 0.5476, 0.252], ["O", "8g", 0.0657, 0.6166, 0.6924], ["F", "4e", 0.25, 0.1135, 0.8688]], "relaxed_in": "r²SCAN+U (U = 2.5 eV on Fe)", "starting_structure": "a measured one from the Crystallography Open Database"}, "values": {"is_altermagnet": false, "largest_spin_moment_within_a_sphere_μB": 3.45, "best_other_order_less_best_altermagnet_meV_per_magnetic_atom": -1.1}, "ground_state": {"method": "r²SCAN+U", "program": "dft", "energy_above_hull_meV_per_atom": 0, "magnetic_order": "antiferromagnetic"}, "notes_on_the_results": {"notes": ["In the calculated order, spins are parallel out to 3.44 Å, and opposed in all of the Fe–Fe pairs at 4.60 Å and in all at 5.74 Å. The real crystal's pattern can be another.", "It isn't an altermagnet, since a translation takes one spin's atoms to the other's, which makes the two spins' bands the same at every k-point. Of the orders that were searched, the best altermagnet lies 1.1 meV per Fe higher. That compares the best order of each sort on the structure and k-points of the search's rougher runs, and so leaves out what each gains by relaxing."]}}